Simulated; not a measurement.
{"series": "The ions of Sc(OH)ₙ, in the gas", "what_changes": "the number of OH ligands, n", "about": "These values are gathered from the members' own records, and the series may have further members that aren't given here. A pair of members is compared in the methods that have both. The methods disagree on it if two put it in opposite orders, each by more than any stated margin, and it's otherwise too close to tell if one is within that margin. Signs are counted likewise. A percentage is null where the mean size is within the margin. Agreement between methods doesn't show that they're right.", "quantities": [{"quantity": "the vertical ionisation energy, in eV", "methods_and_checks": ["Single points in PySCF, in a triple-zeta basis with diffuse functions (quadruple zeta for CCSD(T)), on ωB97X-D3(BJ) structures, with a shared spin–orbit shift and, unless the value is vertical, zero-point energy. A member may never have been made. The check that follows covers only the members that are marked as within it. On 24 measured vertical ionisation energies of transition metals' compounds (d⁰ and d¹⁰ halides and oxides, metallocenes and two carbonyls), ωB97M-V is off by a mean of 0.22 eV (2.3%), which passes the limit of 5% that was set beforehand, as do its trends."], "members": [{"member": "Sc(OH)", "note": "ωB97M-V is 0.39 eV from CCSD(T) for this value, so the main value is unsure. The lowest state of Sc(OH)⁺ at the neutral's structure differs from the neutral's by more than one electron's orbital, so a spectrum's first strong band may be another's. Its own record has more doubts.", "ωB97M-V": 6.15, "PBE0-D3(BJ)": 6.08, "r²SCAN-D4": 6.03, "B2GP-PLYP-D3(BJ)": 6.28, "CCSD(T)": 6.54}, {"member": "Sc(OH)2", "ωB97M-V": 6.07, "PBE0-D3(BJ)": 6.13, "r²SCAN-D4": 6.02, "B2GP-PLYP-D3(BJ)": 6.13, "CCSD(T)": 6.15}, {"member": "Sc(OH)3", "ωB97M-V": 10.77, "PBE0-D3(BJ)": 10.24, "r²SCAN-D4": 9.85, "B2GP-PLYP-D3(BJ)": 10.65, "CCSD(T)": 10.91}], "agreement": {"margin": 0.05, "all methods": {"on_each_member's_sign": {"agree": 3, "disagree": 0}, "on_each_pair's_order": {"agree": 2, "disagree": 0, "too_close_to_tell": 1}}, "PBE0-D3(BJ) against ωB97M-V": {"on_each_member's_sign": {"agree": 3, "disagree": 0}, "on_each_pair's_order": {"agree": 2, "disagree": 0, "too_close_to_tell": 1}, "mean_difference": -0.18, "mean_absolute_difference_as_percent_of_the_mean_size": 2.9, "mean_absolute_difference_in_changes_between_members_as_percent_of_their_mean_size": 12.6}, "r²SCAN-D4 against ωB97M-V": {"on_each_member's_sign": {"agree": 3, "disagree": 0}, "on_each_pair's_order": {"agree": 2, "disagree": 0, "too_close_to_tell": 1}, "mean_difference": -0.363, "mean_absolute_difference_as_percent_of_the_mean_size": 4.7, "mean_absolute_difference_in_changes_between_members_as_percent_of_their_mean_size": 18.5}, "B2GP-PLYP-D3(BJ) against ωB97M-V": {"on_each_member's_sign": {"agree": 3, "disagree": 0}, "on_each_pair's_order": {"agree": 3, "disagree": 0}, "mean_difference": 0.0233, "mean_absolute_difference_as_percent_of_the_mean_size": 1.3, "mean_absolute_difference_in_changes_between_members_as_percent_of_their_mean_size": 5.3}, "CCSD(T) against ωB97M-V": {"on_each_member's_sign": {"agree": 3, "disagree": 0}, "on_each_pair's_order": {"agree": 3, "disagree": 0}, "mean_difference": 0.203, "mean_absolute_difference_as_percent_of_the_mean_size": 2.7, "mean_absolute_difference_in_changes_between_members_as_percent_of_their_mean_size": 6.6}}}, {"quantity": "the adiabatic ionisation energy, in eV", "methods_and_checks": ["Single points in PySCF, in a triple-zeta basis with diffuse functions (quadruple zeta for CCSD(T)), on ωB97X-D3(BJ) structures, with a shared spin–orbit shift and, unless the value is vertical, zero-point energy. A member may never have been made. Each ion has the lowest form that any start reached. Other isomers weren't searched for, and may lie lower. The check that follows covers only the members that are marked as within it. On 23 measured adiabatic ionisation energies of transition metals' compounds (small oxides, carbonyls, Cp compounds and three monofluorides), ωB97M-V is off by a mean of 0.22 eV (2.9%), which passes the limit of 5% that was set beforehand, as do its trends."], "members": [{"member": "Sc(OH)", "note": "ωB97M-V is 0.39 eV from CCSD(T) for this value, so the main value is unsure. In ωB97M-V, Sc(OH) is a mixture of spins (⟨S²⟩ is 0.17, against 0.00 for a pure singlet), and no energy is corrected for that.", "ωB97M-V": 6.17, "PBE0-D3(BJ)": 6.1, "r²SCAN-D4": 6.13, "B2GP-PLYP-D3(BJ)": 6.29, "CCSD(T)": 6.56}, {"member": "Sc(OH)2", "ωB97M-V": 5.96, "PBE0-D3(BJ)": 5.99, "r²SCAN-D4": 5.9, "B2GP-PLYP-D3(BJ)": 6.04, "CCSD(T)": 6.05}, {"member": "Sc(OH)3", "ωB97M-V": 10.09, "PBE0-D3(BJ)": 9.85, "r²SCAN-D4": 9.66, "B2GP-PLYP-D3(BJ)": 10.19, "CCSD(T)": 10.29}], "agreement": {"margin": 0.05, "all methods": {"on_each_member's_sign": {"agree": 3, "disagree": 0}, "on_each_pair's_order": {"agree": 3, "disagree": 0}}, "PBE0-D3(BJ) against ωB97M-V": {"on_each_member's_sign": {"agree": 3, "disagree": 0}, "on_each_pair's_order": {"agree": 3, "disagree": 0}, "mean_difference": -0.0933, "mean_absolute_difference_as_percent_of_the_mean_size": 1.5, "mean_absolute_difference_in_changes_between_members_as_percent_of_their_mean_size": 6.5}, "r²SCAN-D4 against ωB97M-V": {"on_each_member's_sign": {"agree": 3, "disagree": 0}, "on_each_pair's_order": {"agree": 3, "disagree": 0}, "mean_difference": -0.177, "mean_absolute_difference_as_percent_of_the_mean_size": 2.4, "mean_absolute_difference_in_changes_between_members_as_percent_of_their_mean_size": 9.4}, "B2GP-PLYP-D3(BJ) against ωB97M-V": {"on_each_member's_sign": {"agree": 3, "disagree": 0}, "on_each_pair's_order": {"agree": 3, "disagree": 0}, "mean_difference": 0.1, "mean_absolute_difference_as_percent_of_the_mean_size": 1.4, "mean_absolute_difference_in_changes_between_members_as_percent_of_their_mean_size": 1.0}, "CCSD(T) against ωB97M-V": {"on_each_member's_sign": {"agree": 3, "disagree": 0}, "on_each_pair's_order": {"agree": 3, "disagree": 0}, "mean_difference": 0.227, "mean_absolute_difference_as_percent_of_the_mean_size": 3.1, "mean_absolute_difference_in_changes_between_members_as_percent_of_their_mean_size": 7.3}}}, {"quantity": "the adiabatic electron affinity, in eV", "methods_and_checks": ["Single points in PySCF, in a triple-zeta basis with diffuse functions (quadruple zeta for CCSD(T)), on ωB97X-D3(BJ) structures, with a shared spin–orbit shift and, unless the value is vertical, zero-point energy. A member may never have been made. Each ion has the lowest form that any start reached. Other isomers weren't searched for, and may lie lower. The check that follows covers only the members that are marked as within it. On 36 measured adiabatic electron affinities of transition metals' compounds (mostly oxides and carbonyls, with only two halides), ωB97M-V is off by a mean of 0.20 eV (9.8%), which passes the limit of 12% that was set beforehand, as do its trends."], "members": [{"member": "Sc(OH)", "note": "In ωB97M-V, Sc(OH) is a mixture of spins (⟨S²⟩ is 0.17, against 0.00 for a pure singlet), and no energy is corrected for that.", "ωB97M-V": 0.48, "PBE0-D3(BJ)": 0.59, "r²SCAN-D4": 0.53, "B2GP-PLYP-D3(BJ)": 0.42, "CCSD(T)": 0.39}, {"member": "Sc(OH)2", "ωB97M-V": 0.64, "PBE0-D3(BJ)": 0.55, "r²SCAN-D4": 0.46, "B2GP-PLYP-D3(BJ)": 0.63, "CCSD(T)": 0.81}, {"member": "Sc(OH)3", "ωB97M-V": 0.13, "PBE0-D3(BJ)": 0.31, "r²SCAN-D4": 0.35, "B2GP-PLYP-D3(BJ)": 0.2, "CCSD(T)": 0.2}], "agreement": {"margin": 0.05, "all methods": {"on_each_member's_sign": {"agree": 3, "disagree": 0}, "on_each_pair's_order": {"agree": 2, "disagree": 1}}, "PBE0-D3(BJ) against ωB97M-V": {"on_each_member's_sign": {"agree": 3, "disagree": 0}, "on_each_pair's_order": {"agree": 2, "disagree": 0, "too_close_to_tell": 1}, "mean_difference": 0.0667, "mean_absolute_difference_as_percent_of_the_mean_size": 30.4, "mean_absolute_difference_in_changes_between_members_as_percent_of_their_mean_size": 52.9}, "r²SCAN-D4 against ωB97M-V": {"on_each_member's_sign": {"agree": 3, "disagree": 0}, "on_each_pair's_order": {"agree": 2, "disagree": 1}, "mean_difference": 0.03, "mean_absolute_difference_as_percent_of_the_mean_size": 36.0, "mean_absolute_difference_in_changes_between_members_as_percent_of_their_mean_size": 78.4}, "B2GP-PLYP-D3(BJ) against ωB97M-V": {"on_each_member's_sign": {"agree": 3, "disagree": 0}, "on_each_pair's_order": {"agree": 3, "disagree": 0}, "mean_difference": 0.0, "mean_absolute_difference_as_percent_of_the_mean_size": 11.2, "mean_absolute_difference_in_changes_between_members_as_percent_of_their_mean_size": 25.5}, "CCSD(T) against ωB97M-V": {"on_each_member's_sign": {"agree": 3, "disagree": 0}, "on_each_pair's_order": {"agree": 3, "disagree": 0}, "mean_difference": 0.05, "mean_absolute_difference_as_percent_of_the_mean_size": 26.4, "mean_absolute_difference_in_changes_between_members_as_percent_of_their_mean_size": 51.0}}}, {"quantity": "the peak of the total cross section for ionisation by electrons, in Å²", "methods_and_checks": ["The binary-encounter-Bethe (BEB) model, on PySCF's Hartree–Fock orbitals with its threshold moved to DFT's ionisation energy, or on G₀W₀'s levels from ωB97X-D3(BJ). Both have core potentials beyond Ne. On 1 measured peak cross section of a transition metal's compound, BEB on Hartree–Fock's levels is off by 0.30 Å² (2.0%), but that is too few to judge."], "members": [{"member": "Sc(OH)", "note": "In ωB97M-V, Sc(OH) is a mixture of spins (⟨S²⟩ is 0.17, against 0.00 for a pure singlet), and no energy is corrected for that.", "BEB on Hartree–Fock's levels": 7.2, "BEB on G₀W₀'s levels": 7.4}, {"member": "Sc(OH)2", "BEB on Hartree–Fock's levels": 7.61, "BEB on G₀W₀'s levels": 8.75}, {"member": "Sc(OH)3", "BEB on Hartree–Fock's levels": 8.78, "BEB on G₀W₀'s levels": 10.2}], "agreement": {"BEB on G₀W₀'s levels against BEB on Hartree–Fock's levels": {"on_each_member's_sign": {"agree": 3, "disagree": 0}, "on_each_pair's_order": {"agree": 3, "disagree": 0}, "mean_difference": 0.92, "mean_absolute_difference_as_percent_of_the_mean_size": 11.7, "mean_absolute_difference_in_changes_between_members_as_percent_of_their_mean_size": 77.2}}}, {"quantity": "the mean static electronic polarisability, in Å³", "methods_and_checks": ["ωB97M-V without its VV10 term, in PySCF, with all electrons in x2c-TZVPPall and diffuse functions. The polarisability is the electronic part alone, from the dipole in small static fields. The check that follows covers only the members that are marked as within it. On 16 measured polarisabilities (of hydrides, halides, three metallocenes and OsO4), ωB97M-V is off by a mean of 0.31 Å³ (3.6%), which passes the limit of 6% that was set beforehand, as do its trends."], "members": [{"member": "Sc(OH)", "note": "In ωB97M-V, Sc(OH) is a mixture of spins (⟨S²⟩ is 0.17, against 0.00 for a pure singlet), and no energy is corrected for that.", "ωB97M-V": 15.8}, {"member": "Sc(OH)2", "ωB97M-V": 14.0}, {"member": "Sc(OH)3", "ωB97M-V": 6.79}]}]}